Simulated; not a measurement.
{"formula": "Ga2V2O7", "space_group": "C2/c", "property": "band gap", "method": {"name": "HSE06, without phonons or spin–orbit coupling", "program": "dft", "known_error": "In our tests on seven magnetic oxides of Ti or V, HSE06's gap was 0.9 to 2.2 eV wider than the measured one."}, "notes": ["The least direct gap is taken within one spin.", "HSE06's band edges were sought on its k-mesh, at points where the ground state's bands lie at or near their edges, and where its own levels pointed to a narrower gap. So a place that symmetry doesn't fix is usually taken from those bands, and is only rough.", "HSE06 can hold up moments and open a false gap in a compound that is really a metal, as many with one d electron or a mixed valence are.", "Coordinates of k are in the reciprocal axes of the conventional cell.", "The remaining notes are on the crystal's structure and ground state.", "r²SCAN+U can choose the wrong magnetic order, or give one to a crystal that really has none.", "A U can give moments to a compound with one d electron that really has none, as it does the metal SrVO₃, and VO₂, whose ions really pair."], "caution": "The crystal's structure or ground state is in some doubt; see the notes after the results.", "structure": {"cell": {"a": 6.426, "b": 8.319, "c": 10.155, "beta": 105.02}, "sites": [["Ga", "8f", 0.0394, 0.1777, 0.4899], ["V", "8f", 0.2394, 0.4756, 0.1973], ["O", "4e", 0, 0.4998, 0.25], ["O", "8f", 0.053, 0.0263, 0.6313], ["O", "8f", 0.1882, 0.2969, 0.1085], ["O", "8f", 0.2231, 0.3423, 0.5915]], "relaxed_in": "r²SCAN+U (U = 1 eV on V)", "starting_structure": "a calculated one from the Alexandria database"}, "values": {"band_gap_eV": 2.41, "gap_type": "indirect", "valence_top_at": "zone-boundary point k = (0, 1, 0)", "conduction_bottom_at": "near k = (0, 0.5, 0)", "least_direct_gap_eV": 2.46, "least_direct_gap_at": "near k = (0, 0.67, 0)", "sizes_of_the_largest_moments_within_atomic_spheres_μB": {"V": 0.75}}, "ground_state": {"method": "r²SCAN+U", "program": "dft", "energy_above_hull_meV_per_atom": 77, "band_gap_eV": 0.83, "magnetic_order": "ferromagnetic", "kind_of_order_is_decided_in_this_method": false}, "notes_on_the_results": {"notes": ["Both edges belong to the majority spin.", "The remaining notes are on the crystal's structure and ground state.", "The magnetic order is undecided, since the lowest states are too close to rank with confidence.", "The gap depends on the order: in r²SCAN+U and on the same k-points, another state, with opposed spins and no net moment, has a gap that is 0.25 eV wider."]}, "run_times": {"this_property": ["HSE06 single point with band energies (22 atoms, 30 k-points, bands at 4 k-points, spin-polarised): 60 s on 16 vCPUs (AMD EPYC)."]}}